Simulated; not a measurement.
{"formula": "CuAlO2", "space_group": "P6_3/mmc", "property": "Seebeck coefficient against doping and temperature", "of": {"carriers": "electrons"}, "method": {"name": "Boltzmann equation at a constant relaxation time, on HSE06's bands with spin–orbit coupling, as our own script fitted them to its levels and r²SCAN's", "program": "The DFT code and BoltzTraP2 26.3.1", "known_error": "In our only tests with gaps over 1 eV in r²SCAN, on three oxides and TiCoSb, whose gaps reach 2.2 eV, it fell short of all 14 measured coefficients, typically by a third. Our checks add no k-points between the lines that a note describes, so a value can occasionally be off by several times what they show, above all where many bands cross near an edge, as in a supercell."}, "notes": ["Each mass is that of one parabolic band with as many electrons and the same conductivity or Seebeck coefficient.", "The values without an axis are for grains of all orientations side by side.", "While one sign of carrier conducts, the coefficient depends on how the relaxation time changes with energy, and not on its length. The second set of values has scattering in proportion to the density of states, which in doped crystals missed measurements by more, nearly always falling short, and sometimes had the wrong sign.", "Doping only moves the Fermi level in the static crystal's bands, which is crude at 10²¹ per cm³. Phonon drag and polarons are left out, and whether the crystal can be so doped or so heated isn't calculated.", "The remaining notes are on the crystal's structure and ground state.", "r²SCAN puts Cu's and Ag's filled d levels too high, so such a compound's gap is typically 0.8 to 1.5 eV too narrow, and can close."], "caution": "Some of these results are doubtful; see the notes after them.", "structure": {"cell": {"a": 2.845, "c": 11.295}, "sites": [["Cu", "2c", "1/3", "2/3", 0.25], ["Al", "2a", 0, 0, 0], ["O", "4f", "1/3", "2/3", 0.0853]], "relaxed_in": "r²SCAN", "starting_structure": "a measured one from the Crystallography Open Database"}, "values": {"net_doping_per_cm3": [1e+18, 1e+19, 1e+20, 1e+21], "seebeck_coefficient_microvolt_per_K": {"300 K": [-467, -273, -108, -59], "600 K": [-568, -372, -190, -105], "900 K": [-651, -454, -268, -146]}, "seebeck_coefficient_with_scattering_by_density_of_states_microvolt_per_K": {"300 K": [-415, -224, -73, null], "600 K": [-506, -310, -128, -2], "900 K": [-559, -362, -172, -28]}, "seebeck_coefficient_by_axis_microvolt_per_K": {"a": {"300 K": [-463, -269, -104, -74], "600 K": [-567, -370, -192, -122], "900 K": [-660, -463, -280, -162]}, "c": {"300 K": [-469, null, null, null], "600 K": [-570, -373, -190, null], "900 K": [-645, -448, -260, null]}}, "conductivity_over_relaxation_time_1e18_per_ohm_m_s": {"300 K": [0.039, 0.39, null, 33], "600 K": [0.038, 0.38, 3.7, 32], "900 K": [0.035, 0.35, 3.5, 31]}, "conductivity_over_relaxation_time_by_axis_1e18_per_ohm_m_s": {"a": {"300 K": [0.023, 0.23, 2.2, 20], "600 K": [0.021, 0.21, 2.1, 20], "900 K": [0.02, 0.2, 2.0, 19]}, "c": {"300 K": [0.072, null, null, 59], "600 K": [0.07, 0.7, 6.9, 56], "900 K": [0.065, 0.65, 6.4, 53]}}, "fermi_level_above_the_conduction_band_bottom_eV": {"300 K": [-0.07, -0.01, 0.09, 0.34], "600 K": [-0.21, -0.08, 0.06, 0.31], "900 K": [-0.37, -0.19, 0.01, 0.28]}, "conductivity_mass_in_electron_masses": {"300 K": [0.72, 0.72, null, 0.86], "600 K": [0.75, 0.75, 0.77, 0.88], "900 K": [0.8, 0.8, 0.81, 0.92]}, "seebeck_mass_in_electron_masses": {"300 K": [0.81, 0.82, 0.85, 2.0], "600 K": [0.9, 0.9, 0.95, 1.9], "900 K": [1.1, 1.1, 1.2, 1.9]}, "highest_power_factor_over_relaxation_time_1e10_W_per_m_K2_s": {"300 K": null, "600 K": 36, "900 K": 65}, "doping_at_that_power_factor_per_cm3": {"300 K": null, "600 K": 1e+21, "900 K": 1e+21}, "seebeck_coefficient_at_that_power_factor_microvolt_per_K": {"300 K": null, "600 K": -105, "900 K": -146}, "with_a_coefficient_of_at_least_100_microvolt_per_K": {"highest_power_factor_over_relaxation_time_1e10_W_per_m_K2_s": {"300 K": null}, "doping_at_that_power_factor_per_cm3": {"300 K": null}, "seebeck_coefficient_at_that_power_factor_microvolt_per_K": {"300 K": null}}, "gap_of_these_bands_eV": 3.49}, "ground_state": {"method": "r²SCAN", "program": "dft", "energy_above_hull_meV_per_atom": 0, "magnetic_order": "none"}, "notes_on_the_results": {"notes": ["The bands are r²SCAN's, corrected by a fit to HSE06's own levels at 49 k-points. Near the edges the fit misses a point that is left out of it by about 2 meV, on average.", "The bands have a gap of 3.49 eV, against a gap of 2.26 eV in r²SCAN with spin–orbit coupling.", "Within 0.3 eV of their bottom, the conduction bands have minima at Γ (one valley) and at a point near k = (0.44, 0, 0) (6 valleys, 0.30 eV higher). Here k is in the reciprocal axes of the conventional cell. Valleys with a barrier of under 15 meV between them count as one. Where two bands cross, the interpolation can make the crossing look like a valley.", "The sums count the calculated bands' states within 1.2 eV of the band edges, with BoltzTraP2's limit on the Fermi function's argument (fd._FD_XMAX) set to 60. For the second set, our script finds the mean squared velocity at each energy in bins of 0.005 meV, on up to eight randomly shifted k-meshes.", "BoltzTraP2 interpolated the bands from 420 k-points that symmetry leaves distinct, and misses further points near the edges by about 1 meV. The crystal's lattice planes lie up to 11.3 Å apart, so each k-point near a band edge was put on a line of 16 across the zone, at right angles to those planes. As a check, the sums were repeated with lines of half as many, and with a Fourier series that is smoother from one line to the next, each time with other random shifts. That changes the given tables of Seebeck coefficients and conductivities by 5% or less, with a coefficient's size taken as at least 86 μV/K and at most 500. Any that it changes by over 5%, or doesn't give, is null, as is an axis's coefficient wherever its conductivity is. So is any mass or power factor that rests on one, or itself changes by over 10%, or whose best doping isn't settled.", "The highest power factor is sought among the dopings of 10¹⁷ to 10²¹ per cm³ that give the coefficient the carriers' own sign, and leave the Fermi level within 0.5 eV of the gap. At 600 and 900 K it is still rising at one of those limits."]}, "run_times": {"this_property": ["r²SCAN+SOC single point with band energies, 4 runs (8 atoms, 128 k-points): from 7 s (bands at 63 k-points) to 13 s (bands at 116 k-points) on 16 vCPUs, summing to 42 s.", "r²SCAN+SOC single point with band energies, 3 runs (8 atoms, 128 k-points): from 10 s (bands at 14 k-points) to 11 s (bands at 16 k-points) on 4 vCPUs (AMD EPYC), summing to 32 s.", "Gaussian-process model of a hybrid's correction to the bands, 3 runs: 2 s each on 4 vCPUs (AMD EPYC), summing to 6 s.", "HSE06+SOC single point with band energies, 2 runs (8 atoms, 98 k-points, light settings): 36 s (bands at 15 k-points) and 52 s (bands at 18 k-points) on 16 vCPUs (AMD EPYC).", "BoltzTraP2, band interpolation and Boltzmann transport, 3 runs (8 atoms, 4 bands): from 14 s (236 irreducible k-points) to 22 s (420 irreducible k-points) on 4 vCPUs (AMD EPYC), summing to 54 s.", "BoltzTraP2, band interpolation and search for valleys (8 atoms, 4 bands, 194 irreducible k-points): 4 s on 4 vCPUs (AMD EPYC).", "Together these used 41 vCPU-minutes."]}}